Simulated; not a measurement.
{"formula": "Pr6N3S4Cl", "space_group": "Pnma", "property": "refractive index and optical absorption", "method": {"name": "r²SCAN by independent particles, moved to HSE06's gap, without excitons, local fields, phonons or spin–orbit coupling", "program": "our DFT code", "known_error": "We have no test with 4f electrons held in the core, and in our tests on 54 other crystals with direct gaps over 1.2 eV, it missed the refractive index measured below the gap by 3% on average."}, "notes": ["The 4f electrons of Pr are held in the core, so every transition from or to them is missing, and the real crystal can absorb light below these onsets.", "The onsets share the error of HSE06's gap. In our tests on six semiconductors with 4f electrons in the core, HSE06's gap was narrower than the measured one, mostly an edge of absorption, by 0.35 eV on average and by up to 0.6.", "The remaining notes are on the crystal's structure and ground state.", "Pr is calculated as trivalent, with its 4f electrons held in the core, so their moment and levels are left out. Its PAW file is pslibrary's, regenerated with an added f projector that was set by agreement with VASP.", "The gap in r²SCAN is typically 20 to 30% too narrow, by our tests."], "caution": "Some of these results are doubtful; see the notes after them.", "values": {"refractive_index_at_long_wavelengths": 2.5, "electronic_permittivity": 6.26, "refractive_index_at_589_nm": 2.74, "refractive_index_at_589_nm_by_polarisation": {"along a": 2.71, "along b": 2.77, "along c": 2.74}, "birefringence_at_long_wavelengths": 0.079, "birefringence_at_589_nm": 0.069, "abbe_number": null, "onset_of_direct_absorption_at_1_per_μm_eV": 2.03, "onset_above_band_gap_eV": 0.1, "onset_of_direct_absorption_at_10_per_μm_eV": 3.34, "direct_absorption_at_589_nm_per_μm": 1.1, "efficiency_of_an_ideal_solar_cell_0.5_μm_thick_by_direct_absorption_percent": 19.7}, "structure": {"cell": {"a": 11.831, "b": 4.067, "c": 26.943}, "sites": [["Pr", "4c", 0.0568, 0.25, 0.0741], ["Pr", "4c", 0.0549, 0.25, 0.8087], ["Pr", "4c", 0.0891, 0.25, 0.5404], ["Pr", "4c", 0.1171, 0.25, 0.2948], ["Pr", "4c", 0.2639, 0.25, 0.6691], ["Pr", "4c", 0.2653, 0.25, 0.9345], ["N", "4c", 0.3871, 0.25, 0.7399], ["N", "4c", 0.402, 0.25, 0.9903], ["N", "4c", 0.4389, 0.25, 0.6242], ["S", "4c", 0.2855, 0.25, 0.1034], ["S", "4c", 0.3182, 0.25, 0.359], ["S", "4c", 0.3542, 0.25, 0.4931], ["S", "4c", 0.4565, 0.25, 0.8651], ["Cl", "4c", 0.3678, 0.25, 0.2325]], "relaxed_in": "r²SCAN", "starting_structure": "a measured one from the Crystallography Open Database"}, "ground_state": {"method": "r²SCAN", "program": "our DFT code", "energy_above_hull_meV_per_atom": 54, "magnetic_order_without_4f_moments": "none"}, "notes_on_the_results": {"notes": ["Every transition is moved up by 0.53 eV, which makes the least direct gap 1.95 eV, as in HSE06. That is also its band gap, to within 0.02 eV.", "The transition across r²SCAN's least direct gap, at Γ, is forbidden or nearly so: its Kane energy 2|p|²/m is under 0.01 eV. The first transition at that point whose mean Kane energy is 1 eV or more lies 1.48 eV higher.", "Some polarisation reaches 1 per μm at 2.01 eV, and at 2.16 eV all of them do, a spread of 0.16 eV. By axis, it is first reached at 2.02 eV along a, 2.16 eV along b and 2.01 eV along c. In between, the strongest absorption falls back to 1.4 per μm, at 2.09 eV.", "Up to 9 eV, the mean ε₂, smoothed by 0.1 eV, has a peak of 8.6 at 6.5 eV.", "Light of 589 nm lies above the direct gap, so the index there is the real part of a complex one, which we haven't tested and which can change fast with the wavelength. The mean index rises by 0.0907 from 656 to 486 nm, for an Abbe number of 19.2, which doesn't count, since the crystal absorbs at or near those wavelengths.", "Sunlight (AM1.5G) offers 16.2 mA/cm² above the band gap of 1.93 eV, of which a film 500 nm thick on a mirror, with no reflection at its front, absorbs 13.2. With only the radiative loss of a perfect absorber with that gap, a film's efficiency would be 19.7%."]}, "run_times": {"this_property": ["Our DFT code, HSE06 single point with band energies (56 atoms, 6 k-points, bands at 7 k-points): 1.8 h on 32 vCPUs (Intel Xeon).", "Our DFT code, r²SCAN single point with independent-particle optics, 2 runs (56 atoms, 16 k-points): 70 s (1 k-point for the optics, 200 empty bands) and 45 min (359 empty bands, k·p interpolation between the k-points) on 16 vCPUs (AMD EPYC).", "Together these used 70 vCPU-hours."]}}